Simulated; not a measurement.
{"formula": "LaAlO3", "space_group": "R-3c", "property": "a dopant's or impurity's charge states, levels and formation energy", "of": {"defect": "interstitial Li"}, "series": ["Guests between the atoms in LaAlO3 (R-3c)", "Li between the atoms in different crystals"], "results": {"r²SCAN": {"method": {"name": "r²SCAN supercell at one k-point, searched from several starting structures in PBEsol, corrected for its size, and set against HSE06's band edges, with the energies of the states that are stable or nearly so from a larger supercell of 200 atoms", "program": "VASP 6.6.1 for the supercells and the alignment of the band edges, and our DFT code for the host's permittivities, gap in HSE06 and competing phases, with our own scripts for the search, the relaxations and the size correction", "known_error": "As it's run here, against 10 measured levels of interstitials (all in Si or Ge), this method was 0.08 eV off on average, or 7% of the gap (18% at worst), where guessing mid-gap is 27% off. Any that it didn't find in the gap (2) count as at its edge. That passed our mark. The tests of the method as it's run here weren't blind: the calculation, and our rules for which values count, were refined after results on those cases had been seen, though nothing was fitted to them. Formation energies were checked only for 8 interstitial 3d metals in Si, and were 0.43 eV (16%) from measured ones on average, and mostly too low.", "formation_energies": "They are VASP's, all lowered by 0.03 eV, which is our DFT code's difference from it on single points at a charge of +1, each with its own elements. That is because VASP's PAW files here are lighter."}, "values": {"host_band_gap_in_HSE06_eV": 5.32, "stable_charges": [1, 0], "further_charges_may_be_stable": true, "transition_levels": [{"charges": "+1/0", "above_valence_band_eV": null, "below_conduction_band_eV": null}], "formation_energy_with_fermi_level_at_valence_band_top_eV": {"+1": -1.11, "0": null}, "formation_energy_with_fermi_level_in_mid_gap_eV": 1.55, "growth_for_these_energies": {"favours_the_defect": "most", "chemical_potentials_from_elements_at_0_K_eV": {"Li": -0.21}, "in_equilibrium_with": ["solid LaAl₂ from the Materials Project", "solid Li₅AlO₄ from the Materials Project", "solid La₂O₃ from the Materials Project"]}, "unpaired_electrons": {"+1": 0, "0": 1}}, "bader_charges": {"method": "Bader's partition of r²SCAN's density in our DFT code, on VASP's structures and spins, in units of e. They are usually much smaller than formal charges.", "by_the_cell's_charge": {"+1": {"guest": 0.85, "nearest_neighbours": [{"element": "O", "count": 4, "mean_charge": -1.62, "in_the_perfect_crystal": -1.58}]}}}, "second_code": {"method": "Our DFT code repeated the stable states in r²SCAN as single points on VASP's structures and spins, with its own PAW files and its own energies of the elements. It then searched each for a lower electronic state, with the spin free and the atoms held. The structures, the band edges, any change in a larger supercell and any hydrogen-like estimate are taken from the first calculation, so those aren't checked. For a localised carrier only the closed shell at its structure was repeated, since its energy is taken from that.", "formation_energy_from_the_elements_in_mid_gap": {"VASP_eV": 1.37, "dft_eV": 1.35, "difference_as_percent": -2.0}, "search_by_charge": {"+1": "It found no state more than 0.05 eV lower."}}}, "HSE06": {"method": {"name": "HSE06 supercell at one k-point, with the atoms relaxed from where r²SCAN left them after a search in PBEsol, and corrected for its size, with r²SCAN's changes of energy in a larger supercell of 200 atoms", "program": "Our DFT code, after the semilocal runs in VASP 6.6.1, with our own scripts for the search, the relaxations and the size correction", "known_error": "As it's run here, against 9 measured levels of interstitials (all in Si or Ge), this method was 0.13 eV off on average, or 12% of the gap (28% at worst), where guessing mid-gap is 26% off. Any that it didn't find in the gap (2) count as at its edge. That missed our pass mark, since it lacked over a fifth of the levels. It gave no value for 1 more. The tests of the method as it's run here weren't blind: the calculation, and our rules for which values count, were refined after results on those cases had been seen, though nothing was fitted to them."}, "values": {"host_band_gap_eV": 5.48, "stable_charges": null, "transition_levels": [{"charges": "+1/0", "above_valence_band_eV": null, "below_conduction_band_eV": null}]}}, "DD-RSH-CAM": {"method": {"name": "DD-RSH-CAM supercell at one k-point, with the atoms relaxed from where r²SCAN left them after a search in PBEsol, and corrected for its size, with r²SCAN's changes of energy in a larger supercell of 200 atoms", "program": "Our DFT code, after the semilocal runs in VASP 6.6.1, with our own scripts for the search, the relaxations and the size correction", "known_error": "As it's run here, against 9 measured levels of interstitials (all in Si or Ge), this method was 0.23 eV off on average, or 20% of the gap (54% at worst), and mostly too high, where guessing mid-gap is 26% off. Any that it didn't find in the gap (2) count as at its edge. That missed our pass mark, since it lacked over a fifth of the levels. It gave no value for 1 more. The tests of the method as it's run here weren't blind: the calculation, and our rules for which values count, were refined after results on those cases had been seen, though nothing was fitted to them."}, "values": {"stable_charges": null, "transition_levels": null}}}, "agreement": "This defect has settled charges or levels only in r²SCAN, so no other functional confirms them.", "formation_energy_from_the_elements_in_mid_gap": {"about": "The guest comes from its element at 0 K, and any atom that it replaces returns to its own, so no compound limits their chemical potentials. The Fermi level is in the middle of HSE06's gap, and each method has its own lowest charge there. The elements have r²SCAN's structures and magnetic orders in each method, but for weak moments and moves worth under 0.05 eV, and any change that r²SCAN found in a larger supercell is added in each. Unless it's noted otherwise, the r²SCAN and rev-vdW-DF2 values are VASP's, shifted by our DFT code's difference from it on single points in r²SCAN. The HSE06 value comes from the same code and supercells as its levels, with no dispersion forces. The rev-vdW-DF2 value comes from single points in VASP on r²SCAN's structures and spins, at each charge within 0.5 eV of the lowest in r²SCAN. HSE06's and rev-vdW-DF2's formation energies haven't been checked against measurements.", "r²SCAN": {"program": "VASP, shifted towards our DFT code", "charge": 1, "energy_eV": 1.35}, "HSE06": {"program": "our DFT code", "charge": 1, "energy_eV": 1.42, "by_charge_with_fermi_level_at_valence_band_top_eV": {"+1": -1.32}}, "rev-vdW-DF2": {"program": "VASP, shifted towards our DFT code", "charge": 1, "energy_eV": 1.45}, "agreement": {"on_the_sign": "they agree", "spread_eV": 0.1, "spread_as_percent_of_the_mean_size": 7}}, "explaining_quantities": {"about": "These are for the first supercell, and the charges that came out stable, except those whose energy is only an estimate. Each functional relaxes from the last one's structure, and stops once it's predicted to gain under 8 meV more (16 in r²SCAN, after its first step), so distances may be a few hundredths of an Å off its own minimum, or still the last one's. One k-point can split bonds that should be equal, by as much as 6% for a soft centre in a narrow gap, and so a splitting of that size doesn't show a real distortion. A guest's move off its site may be false too. Orbitals are Kohn–Sham ones at the supercell's one k-point, which misses the band edges, and count from that functional's own valence-band top with no correction for the cell's charge, so they aren't transition levels. The nearest atoms needn't all be bonded.", "host_band_edges_on_r²SCAN's_structure_with_the_mean_potentials_aligned": {"r²SCAN": {"valence_band_top_eV": 0.0, "conduction_band_bottom_eV": 4.39}, "HSE06": {"valence_band_top_eV": -0.78, "conduction_band_bottom_eV": 4.54}}, "host_static_permittivity_in_r²SCAN_principal_values": [26.1, 26.1, 29.2], "r²SCAN": {"moments_and_shares": "within VASP's atomic spheres", "by_charge": {"+1": {"nearest_atoms_Å": {"O": [1.85, 1.85, 1.89, 1.9], "La": [2.29, 2.29]}, "largest_move_of_a_host_atom_Å": 0.39, "the_cell's_moment_μB": 0, "highest_filled_orbital": {"eV": -0.11, "percent_on_the_guest": 0}, "lowest_empty_orbital": {"eV": 4.56, "percent_on_the_guest": 2}}, "0": {"is_settled": false, "nearest_atoms_Å": {"O": [1.87, 1.87, 1.9, 1.9], "La": [2.33]}, "largest_move_of_a_host_atom_Å": 0.51, "percent_of_the_trapped_carrier_on_the_guest": 2}}}, "HSE06": {"moments_and_shares": "Hirshfeld's and Voronoi's, in our DFT code", "by_charge": {"+1": {"is_settled": false, "nearest_atoms_Å": {"O": [1.86, 1.87, 1.87, 1.88], "La": [2.29, 2.29]}, "largest_move_of_a_host_atom_Å": 0.39, "the_cell's_moment_μB": 0, "highest_filled_orbital": {"eV": -0.11, "percent_on_the_guest": 0}, "lowest_empty_orbital": {"eV": 5.62, "percent_on_the_guest": 3}}}}, "DD-RSH-CAM": {"moments_and_shares": "Hirshfeld's and Voronoi's, in our DFT code", "by_charge": {"+1": {"is_settled": false, "nearest_atoms_Å": {"O": [1.86, 1.86, 1.87, 1.88], "La": [2.31, 2.31]}, "largest_move_of_a_host_atom_Å": 0.41, "the_cell's_moment_μB": 0, "highest_filled_orbital": {"eV": -0.11, "percent_on_the_guest": 0}, "lowest_empty_orbital": {"eV": 6.64, "percent_on_the_guest": 3}}, "0": {"is_settled": false, "nearest_atoms_Å": {"O": [1.87, 1.87, 1.88, 1.88]}, "largest_move_of_a_host_atom_Å": 0.5, "the_cell's_moment_μB": 1, "moment_on_the_guest_μB": 0.02, "highest_filled_orbital": {"eV": 5.52, "percent_on_the_guest": 5}, "lowest_empty_orbital": {"eV": 6.72, "percent_on_the_guest": 3}}}}}, "structure": {"host": {"relaxed_in": "r²SCAN", "relaxed_by": "our DFT code", "cell": {"a": 5.369, "c": 13.111}, "sites": [["La", "6a", 0, 0, 0.25], ["Al", "6b", 0, 0, 0], ["O", "18e", 0.47, 0, 0.25]], "starting_structure": "a measured one from the Crystallography Open Database"}, "defect_in_r²SCAN": {"supercell_vectors_Å": [[-5.369, 3.1, 8.74], [-5.369, -3.1, -8.74], [0.0, -6.199, 8.74]], "the_16_nearest_atoms_from_the_guest_by_charge_Å": {"+1": [["O", 1.42, -0.69, 0.96], ["O", -1.43, 0.68, -0.97], ["O", -0.11, 1.48, 1.17], ["O", 0.1, -1.49, -1.18], ["La", -1.63, -0.95, 1.3], ["La", 1.62, 0.93, -1.32], ["Al", 1.33, 0.76, 2.16], ["Al", -1.34, 2.3, 0.0], ["Al", -1.34, -0.77, -2.17], ["Al", 1.33, -2.31, -0.01], ["O", 0.12, 2.91, -1.12], ["O", -0.13, -2.92, 1.1], ["O", 0.06, -0.19, 3.26], ["O", -0.06, 0.18, -3.27], ["O", 2.6, 1.71, 1.05], ["O", -2.6, -1.73, -1.07]], "0, not settled": [["O", 1.36, -0.74, 1.04], ["O", -1.48, 0.66, -0.93], ["O", 0.04, -1.52, -1.12], ["O", -0.15, 1.45, 1.21], ["La", 1.65, 0.96, -1.34], ["La", -1.66, -0.97, 1.34], ["Al", 1.28, 0.74, 2.21], ["Al", -1.38, -0.8, -2.13], ["Al", -1.39, 2.27, 0.04], ["Al", 1.29, -2.33, 0.03], ["O", 0.05, 2.92, -1.07], ["O", -0.17, -2.97, 1.14], ["O", -0.11, 0.13, -3.24], ["O", 2.56, 1.67, 1.1], ["O", 0.01, -0.2, 3.32], ["O", -2.66, -1.75, -1.02]]}}}, "notes": {"on all the methods": ["Charges from +1 to −1 were calculated, in a supercell of 80 atoms whose images lie 10.7 Å apart. There, at one mean-value k-point, away from Γ, VASP relaxed twelve defect structures with PBEsol, and then, with r²SCAN, the best at each charge that the defect held. A relaxation stops, often at its first step in the second functional, once it is predicted to gain under 4 meV more in the first or 8 meV in the second (16 after its first step), and that gain is counted. One that runs out of steps may have up to 50 meV left. The size correction (after Kumagai and Oba) uses a static permittivity of 26 to 29 by axis. Of the structures in PBEsol, 4 began from random places, at a charge of +1. Where PBEsol left other forms near the best there, the lowest few were relaxed in r²SCAN too. That stage found no clearly lower state that is counted.", "Only its likeliest places and some random ones were calculated, so a lower one may have been missed.", "A guest that takes a host atom's site, and leaves that atom between the others, can count as this defect too, but the search often misses such forms. The values aren't compared with those of the two as separate defects, which may cost less.", "Every value leaves out spin–orbit coupling, which in r²SCAN hardly changes the host's gap.", "The host was relaxed with its symmetry kept. On a coarser k-mesh that both codes took, VASP's gap with the supercell's PAW files differs from our DFT code's in HSE06 by +0.005 eV (+0.1%), and in DD-RSH-CAM by +0.012 eV (+0.2%).", "DD-RSH-CAM's share of exact exchange comes from the electronic permittivity in r²SCAN, and wasn't made self-consistent. Fitted to the screening in the random-phase approximation on r²SCAN's bands, its inverse range is 1.53 Å⁻¹.", "The search can still miss a lower structure. In 91 settled defects of a random sample, twelve further random starting structures at each charge that they held lowered the least energy at some Fermi level by over 0.1 eV in 11, in r²SCAN's first supercell. The median of those falls was 0.4 eV (17% of the gap), and the largest 1.9 eV. Counting unstable charges too, 27 of 424 states fell by over 0.1 eV. This record's values include no such further random structures.", "To scale any error here, 0.1 eV is 1.9% of this crystal's gap in HSE06. The tests and other runs of ours that the methods' notes cite mostly used earlier builds of the programs."], "on r²SCAN": ["Aligned by the mean electrostatic potential, HSE06's valence-band top lies 0.78 eV below r²SCAN's, and its conduction-band bottom 0.14 eV above r²SCAN's, whose gap is 4.39 eV with the supercell's settings. Unless it is said below, a deep level stays put while those edges move, so its depth changes by that edge's shift.", "With r²SCAN, VASP also relaxed the states that are stable or nearly so in a larger supercell, of 200 atoms whose images lie 14.2 Å apart, and corrected them likewise. That changed their energies by +0.05 eV at +1 and +0.07 eV at 0 with the electron trapped. The results include those changes, while the structures are the first cell's. Any other charge takes the change of the nearest one that was repeated without a trapped carrier. Counting from the valence-band top, the first cell alone gave (+1/0) at 4.88 eV. Not all of that is settled.", "It isn't known whether the defect can turn negative.", "At a charge of +1, it has 4 O at 1.85 to 1.90 Å. At a charge of 0 the defect has the localised electron. It is shared by two La, which close from 3.48 to 3.29 Å and hold 39% and 33% of its orbital.", "From its element at 0 K, whatever else that would form, it costs 0.21 eV less.", "The following capture's numbers are only for information, and aren't settled, since the energy of one of its two charges isn't. At a charge of 0 the defect can capture a hole from the valence-band top, which frees 4.90 eV. The atoms then move, by 2.0 amu^½ Å in mass-weighted distance, and give 0.81 eV to phonons, so the emission peaks at 4.09 eV. That relaxation includes its change of +0.14 eV from the first supercell to the larger one in r²SCAN. Of the first supercell's 0.67 eV, 0.34 eV is the correction for the cell's size, mostly for the ions' polarisation beyond it. The motion and its forces are only those within the cell. By the forces that set off that motion, the phonons' mean energy is 55 meV, and so the Huang–Rhys factor is 15. That makes the band 0.50 eV wide at half its height in the cold, and 0.56 eV at 300 K. The two states' parabolas cross 5.1 eV up, which is the classical barrier to capture without light. Any error in HSE06's gap passes into these energies.", "Much of the conduction-band bottom lies on La, whose 4f levels r²SCAN misplaces, so the defect's levels are less sure than usual.", "At a charge of 0 the electron settles on La, whose empty 4f levels r²SCAN puts too low, so that charge's energy and levels aren't settled.", "These numbers aren't settled, and are only for information. With the Fermi level at the valence-band top, the formation energy came out at 3.79 eV at a charge of 0. A localised carrier's energy is from an orbital of the distorted cell without it, and moves with its band edge from r²SCAN to HSE06. Counted from the valence-band top, the runs put the level (+1/0) at 4.90 eV.", "O₂ is taken as no richer than at 1000 K and 1 bar, and all else is at 0 K. With the Fermi level less than 1.11 eV above the valence-band top its energy is below zero, so it would form until it had pushed the Fermi level back.", "HSE06 often makes so wide a gap too narrow, by a few tenths of an eV or, in the widest, by over 2 eV, so levels may lie further from one edge or both than is given, and one just inside the true gap may be missed. The edges' error also passes into the formation energies of charged states, and of those with a shallow or localised carrier.", "The chemical potentials rest on energies at 0 K in r²SCAN, by our DFT code, of the elements, the host and any competing phases, each relaxed within its symmetry and searched for lower magnetic states in small cells. Those phases were picked from lists of known and predicted crystals by earlier calculations and learned potentials' estimates, so one may have been missed. Unmeasured cells that seem to be only the host with a little of the guest weren't counted.", "Only the nearest neighbours are listed, so longer bonds may be left out."], "on HSE06": ["Our DFT code then relaxed the perfect cell and two of the defect's structures in HSE06, on the same lattice. The perfect cell's atoms moved by up to 0.03 Å, which gained 0.03 eV, and the defect's structures were given the same moves beforehand. The valence-band top and the gap of 5.48 eV are HSE06's by our DFT code for the crystal's own cell, whose atoms were relaxed likewise, but on a k-mesh and with its symmetry kept. That widened the gap by 0.16 eV.", "The study in r²SCAN has these doubts. At a charge of 0 the electron settles on La, whose empty 4f levels r²SCAN puts too low, so that charge's energy and levels aren't settled. The hybrid started only from its structures, so a level beside a charge of 0 isn't settled here either.", "At each structure's end our DFT code searched for a lower electronic state, with the net spin free. The atoms were held in that search, so it can miss a state that is lower only once they have moved. For the states that count it found none more than 0.03 eV lower.", "With r²SCAN, VASP also relaxed the states that are stable or nearly so in a larger supercell, of 200 atoms whose images lie 14.2 Å apart, and corrected them likewise. That changed their energies by +0.05 eV at +1 and +0.07 eV at 0. HSE06 wasn't run in that cell, and its energies at those charges are given the same changes. Any other charge takes the change of the nearest one that was repeated without a trapped carrier. Where its own electron is spread and not trapped, that state takes the change of the one without it.", "As the Fermi level rises through the gap, the defect's charge seems to go from +1 to 0. (+1/0) isn't settled: at a charge of 0, the study in r²SCAN, with self-interaction taken out, traps its electron, and the hybrid binds it less than that study does, and by under 0.6 eV if at all, starting from a structure from that study. It isn't known whether the defect can turn negative.", "Counting from the valence-band top, the study from r²SCAN's energies, in HSE06's gap of 5.32 eV on r²SCAN's structure, has (+1/0) at 4.90 eV. That study's energy at a charge of 0 isn't plain r²SCAN's, whose self-interaction tends to spread a carrier. The trapped electron's energy is taken from its orbital, as calculated in the same structure without that carrier. Not all of that study's levels are settled.", "At a charge of +1, it has 4 O at 1.87 Å.", "The defect's own relaxation in HSE06 gained 0.01 eV at +1. With self-interaction taken out, the study in r²SCAN traps an electron 0.42 eV from the conduction-band bottom, at a charge of 0. Methods can differ by half an eV or more on such a carrier, even on one structure.", "Much of the conduction-band bottom lies on La, whose 4f levels r²SCAN misplaces, so the defect's levels are less sure than usual.", "These further numbers aren't settled. A state at a charge of 0 isn't counted, since a carrier is bound less than in r²SCAN with its self-interaction taken out. If it is counted, then by HSE06's own states, at +1 and 0, (+1/0) lies 0.13 eV below the conduction-band bottom. The energy of so spread an electron depends on the cell. At its one k-point, the perfect crystal's lowest empty level lies 0.42 eV above the conduction-band bottom, and the electron gains up to 0.15 eV by exchange with itself.", "No starting structure put a second electron into the first one's distortion, so a state with two may lie lower than any here, which would deepen its level or add one.", "HSE06 often makes so wide a gap too narrow, by a few tenths of an eV or, in the widest, by over 2 eV, so levels may lie further from one edge or both than is given, and one just inside the true gap may be missed.", "Only the nearest neighbours are listed, so longer bonds may be left out."], "on DD-RSH-CAM": ["Our DFT code then relaxed the perfect cell and two of the defect's structures in DD-RSH-CAM, on the same lattice. The perfect cell's atoms moved by up to 0.02 Å, which gained 0.02 eV, and the defect's structures were given the same moves beforehand. The valence-band top and the gap of 6.42 eV are DD-RSH-CAM's by our DFT code for the crystal's own cell, whose atoms were relaxed likewise, but on a k-mesh and with its symmetry kept. That widened the gap by 0.10 eV. DD-RSH-CAM's share of exact exchange falls from 100% at short range to 23% at long range, which is the inverse of the crystal's electronic permittivity, and is half way between at 0.3 Å.", "At each structure's end our DFT code searched for a lower electronic state, with the net spin free. The atoms were held in that search, so it can miss a state that is lower only once they have moved. For the states that count it found none more than 0.03 eV lower.", "With r²SCAN, VASP also relaxed the states that are stable or nearly so in a larger supercell, of 200 atoms whose images lie 14.2 Å apart, and corrected them likewise. That changed their energies by +0.05 eV at +1 and +0.07 eV at 0. DD-RSH-CAM wasn't run in that cell, and its energies at those charges are given the same changes. Any other charge takes the change of the nearest one that was repeated without a trapped carrier. Where its own electron is spread and not trapped, that state takes the change of the one without it.", "Its levels in DD-RSH-CAM aren't settled, since at a charge of 0 a carrier has a wide orbital, which in so small a cell gains up to 0.4 eV too much by exchange with itself.", "Counting from the valence-band top, the study from r²SCAN's energies, in HSE06's gap of 5.3 eV, has (+1/0) at 4.90 eV. That puts (+1/0) 0.42 eV below HSE06's conduction-band bottom. That study's energy at a charge of 0 isn't plain r²SCAN's, whose self-interaction tends to spread a carrier. The trapped electron's energy is taken from its orbital, as calculated in the same structure without that carrier. Not all of that study's levels are settled.", "These further numbers aren't settled. By DD-RSH-CAM's own states, at +1 and 0, (+1/0) lies 0.34 eV below the conduction-band bottom. The energy of so spread an electron depends on the cell. At its one k-point, the perfect crystal's lowest empty level lies 0.49 eV above the conduction-band bottom, and the electron gains up to 0.42 eV by exchange with itself."]}, "run_times": ["HSE06 single point, with a search for lower states, in our DFT code (80 atoms): 409 s on 8 vCPUs (AMD EPYC).", "HSE06 relaxation, with a search for lower states, in our DFT code, 3 runs (80 to 81 atoms): 527 to 1,578 s each on 8 vCPUs (AMD EPYC, Intel Xeon).", "HSE06 band edges of the host in our DFT code (10 atoms): 9 s on 16 vCPUs (AMD EPYC).", "HSE06 relaxation of the host's own cell in our DFT code (10 atoms): 35 s on 8 vCPUs (Intel Xeon).", "HSE06 band edges of the host in our DFT code (10 atoms): 36 s on 8 vCPUs (Intel Xeon).", "DD-RSH-CAM single point, with a search for lower states, in our DFT code (80 atoms): 582 s on 8 vCPUs (AMD EPYC).", "DD-RSH-CAM relaxation, with a search for lower states, in our DFT code, 3 runs (80 to 81 atoms): 512 to 1,524 s each on 8 vCPUs (AMD EPYC).", "DD-RSH-CAM band edges of the host in our DFT code (10 atoms): 19 s on 16 vCPUs (AMD EPYC).", "DD-RSH-CAM relaxation of the host's own cell in our DFT code (10 atoms): 54 s on 8 vCPUs (Intel Xeon).", "DD-RSH-CAM band edges of the host in our DFT code (10 atoms): 38 s on 8 vCPUs (AMD EPYC).", "HSE06 single point of a reference in our DFT code (1 atoms): 10 s on 8 vCPUs (AMD EPYC).", "r²SCAN single point, with a search for lower states, in our DFT code, 3 runs (80 to 81 atoms): 43 to 86 s each on 8 vCPUs (AMD EPYC).", "r²SCAN single point of a reference in our DFT code (1 atoms): 3 s on 8 vCPUs (AMD EPYC)."]}